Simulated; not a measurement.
{"formula": "VRuAg2", "space_group": "P4/nmm", "property": "Bader charges", "method": {"name": "r²SCAN, with Bader's analysis of the density", "program": "our DFT code", "known_error": "In our tests on over 100 crystals, our DFT code's and VASP's mean charges of an element differed by 0.01 e in the median, and by about 0.3 e at most, in perchlorates, where our DFT code's match a calculation with all the electrons."}, "notes": ["Sites are numbered by element in the order of the structure's list, and are given only where an element's atoms differ by 0.05 e or more.", "A Bader charge is not an oxidation state: in a salt it's usually smaller, and in an alloy it also counts how the atoms share the space.", "Our own script averages the atoms' charges, and gives any maximum of the density on a bond between two like atoms of a non-metal or metalloid to those atoms.", "Electrons between the atoms, as in an electride, count as an atom's unless the density has a maximum there."], "values": {"mean_charges_e": {"V": 0.8, "Ru": -0.75, "Ag": -0.03}, "charges_of_unlike_sites_e": {"Ag1": -0.06, "Ag2": 0.01}, "mean_basin_volumes_Å3": {"V": 9.9, "Ru": 17.4, "Ag": 17.2}}, "structure": {"origin_choice": 2, "cell": {"a": 2.939, "c": 14.305}, "sites": [["V", "2c", 0.25, 0.25, 0.0546], ["Ru", "2c", 0.25, 0.25, 0.8532], ["Ag", "2c", 0.25, 0.25, 0.2901], ["Ag", "2c", 0.25, 0.25, 0.5704]], "relaxed_in": "r²SCAN", "starting_structure": "a calculated one from the Alexandria database"}, "ground_state": {"method": "r²SCAN", "program": "our DFT code", "energy_above_hull_meV_per_atom": 97, "magnetic_order": "none"}, "run_times": {"this_property": ["Our DFT code, r²SCAN single point with Bader charges (8 atoms, 864 k-points): 40 s on 4 vCPUs (Intel Xeon)."]}}